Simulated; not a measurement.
{"formula": "SrMgAg4", "space_group": "F-43m", "property": "electric field gradients and quadrupole couplings", "method": {"name": "r²SCAN", "program": "dft", "known_error": "In our tests on 74 crystals, 83 quadrupole couplings of various elements lay typically 10% from the measured ones, and within 25% four times in five, though small ones can be far off."}, "notes": ["The gradients are for atoms at rest. Vzz is the tensor's principal value of largest size."], "values": {"sites": {"Sr": {"Vzz_1e21_V_per_m2": 0.0}, "Mg": {"Vzz_1e21_V_per_m2": 0.0}, "Ag": {"Vzz_1e21_V_per_m2": -7.8, "asymmetry": 0.0, "Vzz_axis": "along ⟨111⟩"}}}, "structure": {"cell": {"a": 8.029}, "sites": [["Sr", "4a", 0, 0, 0], ["Mg", "4c", 0.25, 0.25, 0.25], ["Ag", "16e", 0.6242, 0.6242, 0.6242]], "relaxed_in": "r²SCAN", "starting_structure": "a calculated one from the Alexandria database"}, "ground_state": {"method": "r²SCAN", "program": "dft", "energy_above_hull_meV_per_atom": 56, "magnetic_order": "none"}, "notes_on_the_results": {"notes": ["Among the atoms of Ag, Vzz lies along 4 different directions.", "By Löwdin's projections, Ag's d orbitals hold 9.85 electrons, and dxy + dx²−y² − (dxz + dyz)/2 − dz² is 0.00, with z along the axis of Vzz. These counts move charge from anions to cations, so they compare only between sites with like neighbours, and to about 0.03 electron. A positive imbalance makes Vzz more positive, but uneven p orbitals, which aren't counted, often outweigh it."]}, "run_times": {"this_property": ["r²SCAN single point with electric field gradients, 2 runs (6 atoms): 13 s (11×11×11 k-mesh) and 24 s (15×15×15 k-mesh) on 4 vCPUs (AMD EPYC).", "r²SCAN single point (6 atoms, 9×9×9 k-mesh): 12 s on 4 vCPUs (AMD EPYC).", "Together these used 3.3 vCPU-minutes."]}}